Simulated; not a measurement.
{"formula": "Au5In2Al", "space_group": "Cm", "property": "Bader charges", "method": {"name": "r²SCAN, with Bader's analysis of the density", "program": "our DFT code", "known_error": "In our tests on over 100 crystals, our DFT code's and VASP's mean charges of an element differed by 0.01 e in the median, and by about 0.3 e at most, in perchlorates, where our DFT code's match a calculation with all the electrons."}, "notes": ["Sites are numbered by element in the order of the structure's list, and are given only where an element's atoms differ by 0.05 e or more.", "A Bader charge is not an oxidation state: in a salt it's usually smaller, and in an alloy it also counts how the atoms share the space.", "Our own script averages the atoms' charges, and gives any maximum of the density on a bond between two like atoms of a non-metal or metalloid to those atoms.", "Electrons between the atoms, as in an electride, count as an atom's unless the density has a maximum there.", "The values leave out spin–orbit coupling."], "values": {"mean_charges_e": {"Au": -0.7, "In": 0.77, "Al": 1.95}, "charges_of_unlike_sites_e": {"Au1": -0.5, "Au2": -0.85, "Au3": -0.87, "Au4": -0.63}, "mean_basin_volumes_Å3": {"Au": 22.8, "In": 18.1, "Al": 7.0}}, "structure": {"cell": {"a": 6.512, "b": 8.843, "c": 6.036, "beta": 115.48}, "sites": [["Au", "2a", 0, 0, 0], ["Au", "2a", 0.2699, 0, 0.7291], ["Au", "2a", 0.5321, 0, 0.4502], ["Au", "4b", 0.3244, 0.2357, 0.097], ["In", "4b", 0.3911, 0.2819, 0.5971], ["Al", "2a", 0.6582, 0, 0.107]], "relaxed_in": "r²SCAN", "starting_structure": "a calculated one from the Alexandria database"}, "ground_state": {"method": "r²SCAN", "program": "our DFT code", "energy_above_hull_meV_per_atom": 67, "magnetic_order": "none"}, "run_times": {"this_property": ["Our DFT code, r²SCAN single point with Bader charges (8 atoms, 567 k-points): 18 s on 16 vCPUs (AMD EPYC)."]}}